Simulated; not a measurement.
{"formula": "Ru2AlSi", "space_group": "P4/mmm", "property": "optical response and colour of a metal", "method": {"name": "r²SCAN", "program": "dft", "known_error": "In our tests on 21 metals, its reflectance near 633 nm missed the measured one by 4 percentage points in the median, but by 19 to 28 in copper, TiN and AuAl₂, and in an earlier test by 38 in VN."}, "notes": ["The spectrum is that of independent particles, without local fields or spin–orbit coupling. The free electrons' damping isn't calculated, but taken as 0.1 eV. The transitions between bands are smeared by 0.1 eV, and their lifetimes, which would smooth peaks and dips, are left out.", "A reflectance is a flat surface's at normal incidence, and the colour is that of its mirror reflection in daylight. They and ε are means over polarisations. The film is free-standing and has that mean ε, and the sunlight is AM1.5G. The sphere is far smaller than the wavelength, and a value for a range is a mean over photon energy. The dip is the lowest clear local minimum from 390 to 750 nm, and its place is only rough.", "The lowest plasmon is taken as the first energy at which ε₁ rises through zero with an ε₂ under 2, or under 5 if that zero is sharp. The strongest peak of energy loss can lie far higher."], "structure": {"cell": {"a": 4.15, "c": 2.938}, "sites": [["Ru", "2e", 0, 0.5, 0.5], ["Al", "1a", 0, 0, 0], ["Si", "1c", 0.5, 0.5, 0]], "relaxed_in": "r²SCAN", "starting_structure": "a calculated one from the Open Quantum Materials Database"}, "values": {"unscreened_plasma_energy_of_free_electrons_eV": 6.65, "polarisation_of_plasmon_and_onset": "none, as they are those of the mean ε", "lowest_plasmon_eV": 1.71, "interband_onset_eV": null, "width_of_clear_window_above_plasmon_eV": 0.0, "reflectance_percent": {"450 nm": 39, "550 nm": 32, "633 nm": 22, "650 nm": 20}, "permittivity_at_633_nm": {"ε1": 5.0, "ε2": 4.2}, "dip_in_reflectance": {"wavelength_nm": 690, "reflectance_percent": 17}, "interband_ε2": {"0.5 eV": 13, "0.75 eV": 3.9, "1 eV": 2.1, "1.25 eV": 1.5, "1.5 eV": 1.3, "2 eV": 4.0, "3 eV": 14, "5 eV": 7.3}, "colour_CIELAB": {"L*": 62, "a*": -5, "b*": -11, "C*": 12}, "sunlight_absorbed_by_an_opaque_piece_percent": 43, "daylight_through_a_10_nm_film_percent": 50, "width_of_hyperbolic_range_eV": 0.0, "absorption_of_a_small_sphere_in_water_um2_per_um3": {"400 to 700 nm": 10, "700 to 1350 nm": 16}, "mean_interband_ε2_from_800_to_2500_nm": 3.3}, "ground_state": {"method": "r²SCAN", "program": "dft", "energy_above_hull_meV_per_atom": 12, "magnetic_order": "none"}, "notes_on_the_results": {"notes": ["The free electrons' plasma energy is 6.65 eV (6.6 across c and 6.7 along c). With the transitions between bands, the lowest plasmon lies at 1.71 eV, where the mean ε₁ rises through zero and ε₂, with the free electrons' part, is 2.8. With such a loss a zero counts only if its width is under a fifth of its energy, and this one's width is 0.22 eV, which depends on the assumed damping.", "Up to 8 eV, the mean ε₂ of the transitions between bands has a local peak of 18 at 3.2 eV. It is already over 1 at 0.3 eV, the lowest energy that is looked at, so no onset is given. It is over 1 at the plasmon, so no clear window, in which it would stay under 1, opens there.", "Between 0.5 and 5 eV, a small sphere of it in water absorbs with its most prominent peak at 1.59 eV, where its cross-section for each volume is 68 μm² per μm³ and ε is −3.5 + 2.2i. The sphere's plasmon needs ε₁ near −3.5 and a small ε₂.", "The remaining notes are on the crystal's structure and ground state.", "The crystal lies 12 meV per atom above another structure of this formula, one from OQMD in space group P4/mmm too but with its atoms arranged differently."]}, "run_times": {"this_property": ["r²SCAN single point with independent-particle optics (4 atoms, 1,152 k-points, 576-point k-mesh for the optics, 47 bands, k·p interpolation between the k-points): 48 s on 4 vCPUs (Intel Xeon)."]}}